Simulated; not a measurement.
{"series": "the step X–H → bare X + H in a nearby bond (X is the site's own atom), at the dangling bonds in a stack of HfO₂/SiO₂ on Si(001)", "what_changes": "the site", "about": "These values are gathered from the members' own records, and the series may have further members that aren't given here. A pair of members is compared in the methods that have both. The methods disagree on it if two put it in opposite orders, each by more than any stated margin, and it's otherwise too close to tell if one is within that margin. Signs are counted likewise. A percentage is null where the mean size is within the margin. Agreement between methods doesn't show that they're right.", "quantities": [{"quantity": "the barrier from the start, in eV", "methods_and_checks": ["Plane-wave PAW DFT, with waves that fade out about a cutoff of 510 eV and end at 561, the one k-point (¼, ¼, ¼) and 0.01 eV of Gaussian smearing. A learned potential proposed each route, and r²SCAN and HSE06 each relaxed its ends and its elastic band, unless a member's note says otherwise. The other hybrids are single points on HSE06's path, and the other functionals on r²SCAN's. Each member has its own lowest route, so the partner atoms can differ, as well as what the series changes. A route has a start and an end. Each is this route's own local minimum, with the reactants or the products side by side, and their lowest form can lie well under it. Against 10 measured activation energies of H₂'s reaction with dangling bonds and of the H's loss, with zero-point terms, HSE06 was 0.35 eV off on average (16% of their size). That missed our marks, but beat predicting no change between like cases. The others' mean misses were: HISS 0.36 eV (17%), r²SCAN 0.39 eV (18%). At the Si and Ge of a channel, its barriers counted from H₂ in the gas were on average 0.33 eV too low (21%), and its energies to free an H atom 0.48 eV too high (18%). Some of the measured barriers count from H₂ dissolved in the oxide, which could move that first error by 0.1 eV (6%) either way. Those are all in Si, SiGe, SiC or SiO₂, and no other material's, passivant's or step's energy was checked."], "members": [{"member": "a dangling bond on Si, backed by three Si, at H104, 0.4 Å into the Si from interface 1, the upper (001) face of Si under SiO₂", "note": "In r²SCAN another route's end, with the products placed otherwise, lies 0.36 eV under this one's, so the barrier from there is that much higher.", "HSE06": 2.53, "HISS": 2.8, "r²SCAN": 2.42, "RPBE": 2.29}, {"member": "a dangling bond on Si, backed by two Si and one O, at H102, 0.6 Å into the Si from interface 1, the upper (001) face of Si under SiO₂", "note": "In r²SCAN another route's end, with the products placed otherwise, lies 0.13 eV under this one's, so the barrier from there is that much higher.", "HSE06": 3.09, "HISS": 3.36, "r²SCAN": 3.01, "RPBE": 2.85}, {"member": "a dangling bond on Si, backed by two Si and one O, at H114, 0.5 Å into the Si from interface 4, the lower (001) face of Si under SiO₂", "note": "In HSE06 and r²SCAN H290 ends on Si1 alone, and not midway in a bond.", "HSE06": 2.85, "HISS": 3.13, "r²SCAN": 2.77, "RPBE": 2.56}], "agreement": {"margin": 0.05, "all methods": {"on_each_member's_sign": {"agree": 3, "disagree": 0}, "on_each_pair's_order": {"agree": 3, "disagree": 0}}, "HISS against HSE06": {"on_each_member's_sign": {"agree": 3, "disagree": 0}, "on_each_pair's_order": {"agree": 3, "disagree": 0}, "mean_difference": 0.273, "mean_absolute_difference_as_percent_of_the_mean_size": 9.7, "mean_absolute_difference_in_changes_between_members_as_percent_of_their_mean_size": 1.8}, "r²SCAN against HSE06": {"on_each_member's_sign": {"agree": 3, "disagree": 0}, "on_each_pair's_order": {"agree": 3, "disagree": 0}, "mean_difference": -0.09, "mean_absolute_difference_as_percent_of_the_mean_size": 3.2, "mean_absolute_difference_in_changes_between_members_as_percent_of_their_mean_size": 5.4}, "RPBE against HSE06": {"on_each_member's_sign": {"agree": 3, "disagree": 0}, "on_each_pair's_order": {"agree": 3, "disagree": 0}, "mean_difference": -0.257, "mean_absolute_difference_as_percent_of_the_mean_size": 9.1, "mean_absolute_difference_in_changes_between_members_as_percent_of_their_mean_size": 8.9}}}, {"quantity": "the reverse barrier, in eV", "methods_and_checks": ["Plane-wave PAW DFT, with waves that fade out about a cutoff of 510 eV and end at 561, the one k-point (¼, ¼, ¼) and 0.01 eV of Gaussian smearing. A learned potential proposed each route, and r²SCAN and HSE06 each relaxed its ends and its elastic band, unless a member's note says otherwise. The other hybrids are single points on HSE06's path, and the other functionals on r²SCAN's. Each member has its own lowest route, so the partner atoms can differ, as well as what the series changes. A route has a start and an end. Each is this route's own local minimum, with the reactants or the products side by side, and their lowest form can lie well under it. Against 10 measured activation energies of H₂'s reaction with dangling bonds and of the H's loss, with zero-point terms, HSE06 was 0.35 eV off on average (16% of their size). That missed our marks, but beat predicting no change between like cases. The others' mean misses were: HISS 0.36 eV (17%), r²SCAN 0.39 eV (18%). At the Si and Ge of a channel, its barriers counted from H₂ in the gas were on average 0.33 eV too low (21%), and its energies to free an H atom 0.48 eV too high (18%). Some of the measured barriers count from H₂ dissolved in the oxide, which could move that first error by 0.1 eV (6%) either way. Those are all in Si, SiGe, SiC or SiO₂, and no other material's, passivant's or step's energy was checked."], "members": [{"member": "a dangling bond on Si, backed by three Si, at H104, 0.4 Å into the Si from interface 1, the upper (001) face of Si under SiO₂", "note": "In r²SCAN another route's end, with the products placed otherwise, lies 0.36 eV under this one's, so the barrier from there is that much higher.", "HSE06": 0.7, "HISS": 0.81, "r²SCAN": 0.66, "RPBE": 0.53}, {"member": "a dangling bond on Si, backed by two Si and one O, at H102, 0.6 Å into the Si from interface 1, the upper (001) face of Si under SiO₂", "note": "In r²SCAN another route's end, with the products placed otherwise, lies 0.13 eV under this one's, so the barrier from there is that much higher.", "HSE06": 0.68, "HISS": 0.74, "r²SCAN": 0.67, "RPBE": 0.62}, {"member": "a dangling bond on Si, backed by two Si and one O, at H114, 0.5 Å into the Si from interface 4, the lower (001) face of Si under SiO₂", "note": "In HSE06 and r²SCAN H290 ends on Si1 alone, and not midway in a bond.", "HSE06": 0.96, "HISS": 1.07, "r²SCAN": 0.98, "RPBE": 0.76}], "agreement": {"margin": 0.05, "all methods": {"on_each_member's_sign": {"agree": 3, "disagree": 0}, "on_each_pair's_order": {"agree": 2, "disagree": 1}}, "HISS against HSE06": {"on_each_member's_sign": {"agree": 3, "disagree": 0}, "on_each_pair's_order": {"agree": 2, "disagree": 0, "too_close_to_tell": 1}, "mean_difference": 0.0933, "mean_absolute_difference_as_percent_of_the_mean_size": 12.0, "mean_absolute_difference_in_changes_between_members_as_percent_of_their_mean_size": 17.9}, "r²SCAN against HSE06": {"on_each_member's_sign": {"agree": 3, "disagree": 0}, "on_each_pair's_order": {"agree": 2, "disagree": 0, "too_close_to_tell": 1}, "mean_difference": -0.01, "mean_absolute_difference_as_percent_of_the_mean_size": 3.0, "mean_absolute_difference_in_changes_between_members_as_percent_of_their_mean_size": 21.4}, "RPBE against HSE06": {"on_each_member's_sign": {"agree": 3, "disagree": 0}, "on_each_pair's_order": {"agree": 2, "disagree": 0, "too_close_to_tell": 1}, "mean_difference": -0.143, "mean_absolute_difference_as_percent_of_the_mean_size": 18.4, "mean_absolute_difference_in_changes_between_members_as_percent_of_their_mean_size": 50.0}}}, {"quantity": "the reaction energy, in eV", "methods_and_checks": ["Plane-wave PAW DFT, with waves that fade out about a cutoff of 510 eV and end at 561, the one k-point (¼, ¼, ¼) and 0.01 eV of Gaussian smearing. A learned potential proposed each route, and r²SCAN and HSE06 each relaxed its ends and its elastic band, unless a member's note says otherwise. The other hybrids are single points on HSE06's path, and the other functionals on r²SCAN's. Each member has its own lowest route, so the partner atoms can differ, as well as what the series changes. A route has a start and an end. Each is this route's own local minimum, with the reactants or the products side by side, and their lowest form can lie well under it. Against 10 measured activation energies of H₂'s reaction with dangling bonds and of the H's loss, with zero-point terms, HSE06 was 0.35 eV off on average (16% of their size). That missed our marks, but beat predicting no change between like cases. The others' mean misses were: HISS 0.36 eV (17%), r²SCAN 0.39 eV (18%). At the Si and Ge of a channel, its barriers counted from H₂ in the gas were on average 0.33 eV too low (21%), and its energies to free an H atom 0.48 eV too high (18%). Some of the measured barriers count from H₂ dissolved in the oxide, which could move that first error by 0.1 eV (6%) either way. Those are all in Si, SiGe, SiC or SiO₂, and no other material's, passivant's or step's energy was checked."], "members": [{"member": "a dangling bond on Si, backed by three Si, at H104, 0.4 Å into the Si from interface 1, the upper (001) face of Si under SiO₂", "note": "In r²SCAN another route's end, with the products placed otherwise, lies 0.36 eV under this one's, so the barrier from there is that much higher.", "HSE06": 1.83, "HISS": 1.98, "r²SCAN": 1.76, "RPBE": 1.76}, {"member": "a dangling bond on Si, backed by two Si and one O, at H102, 0.6 Å into the Si from interface 1, the upper (001) face of Si under SiO₂", "note": "In r²SCAN another route's end, with the products placed otherwise, lies 0.13 eV under this one's, so the barrier from there is that much higher.", "HSE06": 2.41, "HISS": 2.62, "r²SCAN": 2.34, "RPBE": 2.22}, {"member": "a dangling bond on Si, backed by two Si and one O, at H114, 0.5 Å into the Si from interface 4, the lower (001) face of Si under SiO₂", "note": "In HSE06 and r²SCAN H290 ends on Si1 alone, and not midway in a bond.", "HSE06": 1.9, "HISS": 2.06, "r²SCAN": 1.8, "RPBE": 1.8}], "agreement": {"margin": 0.05, "all methods": {"on_each_member's_sign": {"agree": 3, "disagree": 0}, "on_each_pair's_order": {"agree": 2, "disagree": 0, "too_close_to_tell": 1}}, "HISS against HSE06": {"on_each_member's_sign": {"agree": 3, "disagree": 0}, "on_each_pair's_order": {"agree": 3, "disagree": 0}, "mean_difference": 0.173, "mean_absolute_difference_as_percent_of_the_mean_size": 8.5, "mean_absolute_difference_in_changes_between_members_as_percent_of_their_mean_size": 10.3}, "r²SCAN against HSE06": {"on_each_member's_sign": {"agree": 3, "disagree": 0}, "on_each_pair's_order": {"agree": 2, "disagree": 0, "too_close_to_tell": 1}, "mean_difference": -0.08, "mean_absolute_difference_as_percent_of_the_mean_size": 3.9, "mean_absolute_difference_in_changes_between_members_as_percent_of_their_mean_size": 5.2}, "RPBE against HSE06": {"on_each_member's_sign": {"agree": 3, "disagree": 0}, "on_each_pair's_order": {"agree": 2, "disagree": 0, "too_close_to_tell": 1}, "mean_difference": -0.12, "mean_absolute_difference_as_percent_of_the_mean_size": 5.9, "mean_absolute_difference_in_changes_between_members_as_percent_of_their_mean_size": 20.7}}}, {"quantity": "the top's height over the separated reactants, with the site neutral, any molecule in the gas and any carrier at the band edge of Si, in eV", "methods_and_checks": ["Plane-wave PAW DFT, with waves that fade out about a cutoff of 510 eV and end at 561, the one k-point (¼, ¼, ¼) and 0.01 eV of Gaussian smearing. A learned potential proposed each route, and r²SCAN and HSE06 each relaxed its ends and its elastic band, unless a member's note says otherwise. The other hybrids are single points on HSE06's path, and the other functionals on r²SCAN's. Each member has its own lowest route, so the partner atoms can differ, as well as what the series changes. A route has a start and an end. Each is this route's own local minimum, with the reactants or the products side by side, and their lowest form can lie well under it. Against 10 measured activation energies of H₂'s reaction with dangling bonds and of the H's loss, with zero-point terms, HSE06 was 0.35 eV off on average (16% of their size). That missed our marks, but beat predicting no change between like cases. The others' mean misses were: HISS 0.36 eV (17%), r²SCAN 0.39 eV (18%). At the Si and Ge of a channel, its barriers counted from H₂ in the gas were on average 0.33 eV too low (21%), and its energies to free an H atom 0.48 eV too high (18%). Some of the measured barriers count from H₂ dissolved in the oxide, which could move that first error by 0.1 eV (6%) either way. Those are all in Si, SiGe, SiC or SiO₂, and no other material's, passivant's or step's energy was checked."], "members": [{"member": "a dangling bond on Si, backed by three Si, at H104, 0.4 Å into the Si from interface 1, the upper (001) face of Si under SiO₂", "note": "In r²SCAN another route's end, with the products placed otherwise, lies 0.36 eV under this one's, so the barrier from there is that much higher.", "HSE06": 2.53, "HISS": 2.8, "r²SCAN": 2.42, "RPBE": 2.29}, {"member": "a dangling bond on Si, backed by two Si and one O, at H102, 0.6 Å into the Si from interface 1, the upper (001) face of Si under SiO₂", "note": "In r²SCAN another route's end, with the products placed otherwise, lies 0.13 eV under this one's, so the barrier from there is that much higher.", "HSE06": 3.09, "HISS": 3.36, "r²SCAN": 3.01, "RPBE": 2.85}, {"member": "a dangling bond on Si, backed by two Si and one O, at H114, 0.5 Å into the Si from interface 4, the lower (001) face of Si under SiO₂", "note": "In HSE06 and r²SCAN H290 ends on Si1 alone, and not midway in a bond.", "HSE06": 2.85, "HISS": 3.13, "r²SCAN": 2.77, "RPBE": 2.56}], "agreement": {"margin": 0.05, "all methods": {"on_each_member's_sign": {"agree": 3, "disagree": 0}, "on_each_pair's_order": {"agree": 3, "disagree": 0}}, "HISS against HSE06": {"on_each_member's_sign": {"agree": 3, "disagree": 0}, "on_each_pair's_order": {"agree": 3, "disagree": 0}, "mean_difference": 0.273, "mean_absolute_difference_as_percent_of_the_mean_size": 9.7, "mean_absolute_difference_in_changes_between_members_as_percent_of_their_mean_size": 1.8}, "r²SCAN against HSE06": {"on_each_member's_sign": {"agree": 3, "disagree": 0}, "on_each_pair's_order": {"agree": 3, "disagree": 0}, "mean_difference": -0.09, "mean_absolute_difference_as_percent_of_the_mean_size": 3.2, "mean_absolute_difference_in_changes_between_members_as_percent_of_their_mean_size": 5.4}, "RPBE against HSE06": {"on_each_member's_sign": {"agree": 3, "disagree": 0}, "on_each_pair's_order": {"agree": 3, "disagree": 0}, "mean_difference": -0.257, "mean_absolute_difference_as_percent_of_the_mean_size": 9.1, "mean_absolute_difference_in_changes_between_members_as_percent_of_their_mean_size": 8.9}}}]}